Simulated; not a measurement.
{"formula": "Si3N4", "space_group": "P31c", "property": "a dopant's or impurity's charge states, levels and formation energy", "of": {"defect": "interstitial Pt"}, "series": ["Guests between the atoms in Si3N4 (P31c)", "Pt between the atoms in different crystals"], "results": {"r²SCAN": {"method": {"name": "r²SCAN supercell at one k-point, searched from several starting structures in PBEsol, corrected for its size, and set against HSE06's band edges, with the energies of the states that are stable or nearly so from a larger supercell of 168 atoms", "program": "VASP 6.6.1 for the supercells and the alignment of the band edges, and our DFT code for the host's permittivities, gap in HSE06 and competing phases, with our own scripts for the search, the relaxations and the size correction", "known_error": "As it's run here, against 10 measured levels of interstitials (all in Si or Ge), this method was 0.08 eV off on average, or 7% of the gap (18% at worst), where guessing mid-gap is 27% off. Any that it didn't find in the gap (2) count as at its edge. That passed our mark. As it's run here, against 33 measured levels of 4d and 5d metals on a site (21 in Si or Ge), this method was 0.18 eV off on average, or 14% of the gap (35% at worst), and mostly too high, where guessing mid-gap is 26% off. Any that it didn't find in the gap (5) count as at its edge. That passed our mark. The tests of the method as it's run here weren't blind: the calculation, and our rules for which values count, were refined after results on those cases had been seen, though nothing was fitted to them. Formation energies were checked only for 8 interstitial 3d metals in Si, and were 0.43 eV (16%) from measured ones on average, and mostly too low.", "formation_energies": "They are VASP's, all lowered by 0.03 eV, which is our DFT code's difference from it on single points at a charge of 0, each with its own elements. That is because VASP's PAW files here are lighter."}, "values": {"host_band_gap_in_HSE06_eV": 6.13, "stable_charges": [2, 1, 0, -1, -2, -4], "further_charges_may_be_stable": true, "transition_levels": [{"charges": "+2/+1", "above_valence_band_eV": 1.19, "below_conduction_band_eV": 4.95}, {"charges": "+1/0", "above_valence_band_eV": 2.23, "below_conduction_band_eV": 3.9}, {"charges": "0/-1", "above_valence_band_eV": 4.39, "below_conduction_band_eV": 1.74}, {"charges": "-1/-2", "above_valence_band_eV": 4.55, "below_conduction_band_eV": 1.58}, {"charges": "-2/-4", "above_valence_band_eV": 6.02, "below_conduction_band_eV": 0.11}], "formation_energy_with_fermi_level_at_valence_band_top_eV": {"+3": 1.48, "+2": 1.3, "+1": 2.48, "0": 4.72, "-1": 9.11, "-2": 13.65, "-3": 19.95, "-4": 25.69}, "formation_energy_with_fermi_level_in_mid_gap_eV": 4.72, "growth_for_these_energies": {"favours_the_defect": "most", "chemical_potentials_from_elements_at_0_K_eV": {"Pt": -0.36}, "in_equilibrium_with": ["N₂ gas at 1000 K and 1 bar", "solid Pt₂Si from the Materials Project"]}, "unpaired_electrons": {"+2": 0, "+1": 1, "0": 0, "-1": 1, "-2": 0, "-4": 0}}, "bader_charges": {"method": "Bader's partition of r²SCAN's density in our DFT code, on VASP's structures and spins, in units of e. They are usually much smaller than formal charges.", "by_the_cell's_charge": {"+2": {"guest": 0.53, "nearest_neighbours": [{"element": "Si", "count": 1, "mean_charge": 3.18, "in_the_perfect_crystal": 3.21}, {"element": "N", "count": 4, "mean_charge": -2.16, "in_the_perfect_crystal": -2.41}]}, "+1": {"guest": 0.26, "nearest_neighbours": [{"element": "Si", "count": 1, "mean_charge": 3.19, "in_the_perfect_crystal": 3.21}, {"element": "N", "count": 4, "mean_charge": -2.29, "in_the_perfect_crystal": -2.41}]}, "0": {"guest": -0.16, "nearest_neighbours": [{"element": "N", "count": 1, "mean_charge": -2.26, "in_the_perfect_crystal": -2.41}]}, "−1": {"guest": -0.68, "nearest_neighbours": [{"element": "Si", "count": 3, "mean_charge": 3.12, "in_the_perfect_crystal": 3.21}, {"element": "N", "count": 4, "mean_charge": -2.38, "in_the_perfect_crystal": -2.41}]}, "−2": {"guest": -1.32, "nearest_neighbours": [{"element": "Si", "count": 4, "mean_charge": 3.11, "in_the_perfect_crystal": 3.21}, {"element": "N", "count": 3, "mean_charge": -2.38, "in_the_perfect_crystal": -2.41}]}, "−4": {"guest": -1.58, "nearest_neighbours": [{"element": "Si", "count": 5, "mean_charge": 2.86, "in_the_perfect_crystal": 3.21}, {"element": "N", "count": 4, "mean_charge": -2.37, "in_the_perfect_crystal": -2.41}]}}}, "second_code": {"method": "Our DFT code repeated the stable states in r²SCAN as single points on VASP's structures and spins, with its own PAW files and its own energies of the elements. It then searched each for a lower electronic state, with the spin free and the atoms held. The structures, the band edges, any change in a larger supercell and any hydrogen-like estimate are taken from the first calculation, so those aren't checked.", "levels_above_valence_band": {"(+2/+1)": {"VASP_eV": 1.19, "dft_eV": 1.22, "difference_as_percent_of_the_gap": 0.6}, "(+1/0)": {"VASP_eV": 2.23, "dft_eV": 2.25, "difference_as_percent_of_the_gap": 0.3}, "(0/−1)": {"VASP_eV": 4.39, "dft_eV": 4.39, "difference_as_percent_of_the_gap": 0.1}, "(−1/−2)": {"VASP_eV": 4.55, "dft_eV": 4.51, "difference_as_percent_of_the_gap": -0.6}, "(−2/−4)": {"VASP_eV": 6.02, "dft_eV": 5.99, "difference_as_percent_of_the_gap": -0.4}}, "formation_energy_from_the_elements_in_mid_gap": {"VASP_eV": 4.39, "dft_eV": 4.36, "difference_as_percent": -0.6}, "search_by_charge": {"+2": "It found no state more than 0.05 eV lower.", "+1": "It found no state more than 0.05 eV lower.", "0": "It found no state more than 0.05 eV lower.", "−1": "It found no state more than 0.05 eV lower.", "−2": "It found no state more than 0.05 eV lower.", "−4": "It found no state more than 0.05 eV lower."}}, "g0w0": {"method": "Our DFT code ran G₀W₀ from r²SCAN, without spin–orbit coupling, on the host's own cell, with a k-mesh of 3×2×2, and on the defect's closed shells, with the supercell's 84 sites and one k-point. A closed shell's quasiparticle gives the level with the atoms held, and our own code corrects that for the cell's size, taking its charge as a point. VASP's energy of the relaxation that follows is added where an electron leaves, and subtracted where one arrives. A level that takes several electrons at once is the mean of its steps. These levels weren't converged in the cell's size or checked against measurements, and a d or f level can depend strongly on the functional from which G₀W₀ starts.", "host's_gap_eV": 6.94, "levels": {"(+2/+1)": {"r²SCAN's_level_as_percent_of_HSE06's_gap": 19, "G₀W₀'s_level_above_its_valence_band_eV": 1.32, "as_percent_of_its_gap": 19, "steps": [{"from_charge": 2, "to_charge": 1, "G₀W₀'s_level_with_the_atoms_held_eV": 2.46, "r²SCAN's_relaxation_energy_eV": 1.12, "change_in_a_larger_supercell_eV": -0.01}]}, "(+1/0)": {"r²SCAN's_level_as_percent_of_HSE06's_gap": 36, "G₀W₀'s_level_above_its_valence_band_eV": 2.47, "as_percent_of_its_gap": 36, "steps": [{"from_charge": 0, "to_charge": 1, "G₀W₀'s_level_with_the_atoms_held_eV": 1.58, "r²SCAN's_relaxation_energy_eV": 0.87, "change_in_a_larger_supercell_eV": 0.02}]}, "(0/−1)": {"r²SCAN's_level_as_percent_of_HSE06's_gap": 72, "G₀W₀'s_level_above_its_valence_band_eV": 4.76, "as_percent_of_its_gap": 69, "steps": [{"from_charge": 0, "to_charge": -1, "G₀W₀'s_level_with_the_atoms_held_eV": 5.69, "r²SCAN's_relaxation_energy_eV": 0.98, "change_in_a_larger_supercell_eV": 0.04}]}, "(−1/−2)": {"r²SCAN's_level_as_percent_of_HSE06's_gap": 74, "G₀W₀'s_level_above_its_valence_band_eV": 4.82, "as_percent_of_its_gap": 69, "steps": [{"from_charge": -2, "to_charge": -1, "G₀W₀'s_level_with_the_atoms_held_eV": 3.55, "r²SCAN's_relaxation_energy_eV": 1.25, "change_in_a_larger_supercell_eV": 0.02}]}, "(−2/−4)": {"r²SCAN's_level_as_percent_of_HSE06's_gap": 98, "G₀W₀'s_level_above_its_valence_band_eV": 6.45, "as_percent_of_its_gap": 93, "steps": [{"from_charge": -2, "to_charge": -3, "G₀W₀'s_level_with_the_atoms_held_eV": 7.57, "r²SCAN's_relaxation_energy_eV": 0.8, "change_in_a_larger_supercell_eV": 0.07}, {"from_charge": -4, "to_charge": -3, "G₀W₀'s_level_with_the_atoms_held_eV": 5.24, "r²SCAN's_relaxation_energy_eV": 0.97, "change_in_a_larger_supercell_eV": -0.14}]}}}}, "HSE06": {"method": {"name": "HSE06 supercell at one k-point, with the atoms relaxed from where r²SCAN left them after a search in PBEsol, and also from where the other hybrid did, and corrected for its size, with r²SCAN's changes of energy in a larger supercell of 168 atoms", "program": "Our DFT code, after the semilocal runs in VASP 6.6.1, with our own scripts for the search, the relaxations and the size correction", "known_error": "As it's run here, against 9 measured levels of interstitials (all in Si or Ge), this method was 0.13 eV off on average, or 12% of the gap (28% at worst), where guessing mid-gap is 26% off. Any that it didn't find in the gap (2) count as at its edge. That missed our pass mark, since it lacked over a fifth of the levels. It gave no value for 1 more. As it's run here, against 33 measured levels of 4d and 5d metals on a site (21 in Si or Ge), this method was 0.12 eV off on average, or 10% of the gap (32% at worst), and mostly too high, where guessing mid-gap is 26% off. Any that it didn't find in the gap (6) count as at its edge. That passed our mark. The tests of the method as it's run here weren't blind: the calculation, and our rules for which values count, were refined after results on those cases had been seen, though nothing was fitted to them."}, "values": {"host_band_gap_eV": 6.13, "stable_charges": [2, 1, 0, -2, -4], "further_charges_may_be_stable": true, "transition_levels": [{"charges": "+2/+1", "above_valence_band_eV": 1.12, "below_conduction_band_eV": 5.01}, {"charges": "+1/0", "above_valence_band_eV": 2.18, "below_conduction_band_eV": 3.95}, {"charges": "0/-2", "above_valence_band_eV": 4.46, "below_conduction_band_eV": 1.67}, {"charges": "-2/-4", "above_valence_band_eV": 5.92, "below_conduction_band_eV": 0.21}], "capture_of_a_carrier": {"charge_before": 1, "captures": "electron", "zero_phonon_line_eV": 3.95, "relaxation_energy_eV": 1.01, "mean_phonon_energy_meV": 67, "huang_rhys_factor": null, "classical_barrier_to_nonradiative_capture_eV": 2.13, "emission_peak_if_radiative_eV": 2.94, "emission_width_at_300_K_eV": 0.66}}}, "DD-RSH-CAM": {"method": {"name": "DD-RSH-CAM supercell at one k-point, with the atoms relaxed from where r²SCAN left them after a search in PBEsol, and also from where the other hybrid did, and corrected for its size, with r²SCAN's changes of energy in a larger supercell of 168 atoms", "program": "Our DFT code, after the semilocal runs in VASP 6.6.1, with our own scripts for the search, the relaxations and the size correction", "known_error": "As it's run here, against 9 measured levels of interstitials (all in Si or Ge), this method was 0.23 eV off on average, or 20% of the gap (54% at worst), and mostly too high, where guessing mid-gap is 26% off. Any that it didn't find in the gap (2) count as at its edge. That missed our pass mark, since it lacked over a fifth of the levels. It gave no value for 1 more. As it's run here, against 31 measured levels of 4d and 5d metals on a site (21 in Si or Ge), this method was 0.17 eV off on average, or 13% of the gap (32% at worst), and mostly too high, where guessing mid-gap is 25% off. Any that it didn't find in the gap (6) count as at its edge. That passed our mark. It gave no value for 2 more. The tests of the method as it's run here weren't blind: the calculation, and our rules for which values count, were refined after results on those cases had been seen, though nothing was fitted to them."}, "values": {"host_band_gap_eV": 7.26, "stable_charges": [3, 2, 1, 0, -2, -4], "further_charges_may_be_stable": true, "transition_levels": [{"charges": "+3/+2", "above_valence_band_eV": 0.08, "below_conduction_band_eV": 7.18}, {"charges": "+2/+1", "above_valence_band_eV": 1.54, "below_conduction_band_eV": 5.72}, {"charges": "+1/0", "above_valence_band_eV": 2.93, "below_conduction_band_eV": 4.33}, {"charges": "0/-2", "above_valence_band_eV": 5.31, "below_conduction_band_eV": 1.95}, {"charges": "-2/-4", "above_valence_band_eV": 6.74, "below_conduction_band_eV": 0.52}], "capture_of_a_carrier": {"charge_before": 1, "captures": "electron", "zero_phonon_line_eV": 4.33, "relaxation_energy_eV": 1.02, "mean_phonon_energy_meV": 70, "huang_rhys_factor": null, "classical_barrier_to_nonradiative_capture_eV": 2.66, "emission_peak_if_radiative_eV": 3.31, "emission_width_at_300_K_eV": 0.67}}}}, "formation_energy_from_the_elements_in_mid_gap": {"about": "The guest comes from its element at 0 K, and any atom that it replaces returns to its own, so no compound limits their chemical potentials. The Fermi level is in the middle of HSE06's gap, and each method has its own lowest charge there. The elements have r²SCAN's structures and magnetic orders in each method, but for weak moments and moves worth under 0.05 eV, and any change that r²SCAN found in a larger supercell is added in each. Unless it's noted otherwise, the r²SCAN and rev-vdW-DF2 values are VASP's, shifted by our DFT code's difference from it on single points in r²SCAN. The HSE06 value comes from the same code and supercells as its levels, with no dispersion forces. The rev-vdW-DF2 value comes from single points in VASP on r²SCAN's structures and spins, at each charge within 0.5 eV of the lowest in r²SCAN. HSE06's and rev-vdW-DF2's formation energies haven't been checked against measurements. HSE06's value rests on elemental Pt, and a hybrid is poorly suited to a metal with partly filled d bands.", "r²SCAN": {"program": "VASP, shifted towards our DFT code", "charge": 0, "energy_eV": 4.36}, "HSE06": {"program": "our DFT code", "charge": 0, "energy_eV": 4.03, "by_charge_with_fermi_level_at_valence_band_top_eV": {"+2": 0.72, "+1": 1.85, "0": 4.03, "−2": 12.95, "−4": 24.8}}, "rev-vdW-DF2": {"program": "VASP, shifted towards our DFT code", "charge": 0, "energy_eV": 4.02}, "agreement": {"on_the_sign": "they agree", "spread_eV": 0.34, "spread_as_percent_of_the_mean_size": 8}}, "explaining_quantities": {"about": "These are for the first supercell, and the charges that came out stable, except those whose energy is only an estimate. Each functional relaxes from the last one's structure, and stops once it's predicted to gain under 8 meV more (16 in r²SCAN, after its first step), so distances may be a few hundredths of an Å off its own minimum, or still the last one's. One k-point can split bonds that should be equal, by as much as 6% for a soft centre in a narrow gap, and so a splitting of that size doesn't show a real distortion. A guest's move off its site may be false too. Orbitals are Kohn–Sham ones at the supercell's one k-point, which misses the band edges, and count from that functional's own valence-band top with no correction for the cell's charge, so they aren't transition levels. The nearest atoms needn't all be bonded.", "host_band_edges_on_r²SCAN's_structure_with_the_mean_potentials_aligned": {"r²SCAN": {"valence_band_top_eV": 0.0, "conduction_band_bottom_eV": 5.33}, "HSE06": {"valence_band_top_eV": -0.71, "conduction_band_bottom_eV": 5.42}}, "host_static_permittivity_in_r²SCAN_principal_values": [7.6, 7.8, 7.8], "r²SCAN": {"moments_and_shares": "within VASP's atomic spheres", "by_charge": {"+2": {"nearest_atoms_Å": {"N": [2.14, 2.16, 2.2, 2.31, 2.64], "Si": [2.4]}, "largest_move_of_a_host_atom_Å": 0.25, "the_cell's_moment_μB": 0, "highest_filled_orbital": {"eV": 0.06, "percent_on_the_guest": 61}, "lowest_empty_orbital": {"eV": 1.65, "percent_on_the_guest": 64}}, "+1": {"nearest_atoms_Å": {"N": [2.18, 2.33, 2.41, 2.63], "Si": [2.51]}, "largest_move_of_a_host_atom_Å": 0.15, "the_cell's_moment_μB": 1, "moment_on_the_guest_μB": 0.67, "highest_filled_orbital": {"eV": 0.78, "percent_on_the_guest": 64}, "lowest_empty_orbital": {"eV": 2.05, "percent_on_the_guest": 76}}, "0": {"nearest_atoms_Å": {"N": [2.15, 2.75, 2.75], "Si": [2.75]}, "largest_move_of_a_host_atom_Å": 0.12, "the_cell's_moment_μB": 0, "highest_filled_orbital": {"eV": 1.42, "percent_on_the_guest": 77}, "lowest_empty_orbital": {"eV": 4.09, "percent_on_the_guest": 61}}, "-1": {"nearest_atoms_Å": {"N": [2.31, 2.8, 2.8, 2.81, 2.88, 2.88, 2.88], "Si": [2.66, 2.66, 2.67]}, "largest_move_of_a_host_atom_Å": 0.18, "the_cell's_moment_μB": 1, "moment_on_the_guest_μB": 0.44, "highest_filled_orbital": {"eV": 2.91, "percent_on_the_guest": 56}, "lowest_empty_orbital": {"eV": 3.93, "percent_on_the_guest": 64}}, "-2": {"nearest_atoms_Å": {"Si": [2.35, 2.36, 2.68, 2.86], "N": [2.42, 2.71, 2.76, 2.88, 2.88, 2.93]}, "largest_move_of_a_host_atom_Å": 0.71, "the_cell's_moment_μB": 0, "highest_filled_orbital": {"eV": 2.4, "percent_on_the_guest": 52}, "lowest_empty_orbital": {"eV": 5.16, "percent_on_the_guest": 25}}, "-4": {"nearest_atoms_Å": {"Si": [2.36, 2.38, 2.38, 2.58, 2.85], "N": [2.77, 2.79, 2.85, 2.86, 2.9]}, "largest_move_of_a_host_atom_Å": 0.95, "the_cell's_moment_μB": 0, "highest_filled_orbital": {"eV": 3.12, "percent_on_the_guest": 28}, "lowest_empty_orbital": {"eV": 5.14, "percent_on_the_guest": 33}}}}, "HSE06": {"moments_and_shares": "Hirshfeld's and Voronoi's, in our DFT code", "by_charge": {"+2": {"nearest_atoms_Å": {"N": [2.12, 2.13, 2.17, 2.3, 2.63], "Si": [2.4]}, "largest_move_of_a_host_atom_Å": 0.24, "the_cell's_moment_μB": 0, "highest_filled_orbital": {"eV": -0.02, "percent_on_the_guest": 41}, "lowest_empty_orbital": {"eV": 2.92, "percent_on_the_guest": 50}}, "+1": {"nearest_atoms_Å": {"N": [2.16, 2.32, 2.39, 2.63], "Si": [2.53]}, "largest_move_of_a_host_atom_Å": 0.14, "the_cell's_moment_μB": 1, "moment_on_the_guest_μB": 0.69, "highest_filled_orbital": {"eV": 0.78, "percent_on_the_guest": 47}, "lowest_empty_orbital": {"eV": 3.28, "percent_on_the_guest": 63}}, "0": {"nearest_atoms_Å": {"N": [2.14, 2.74, 2.74], "Si": [2.76]}, "largest_move_of_a_host_atom_Å": 0.11, "the_cell's_moment_μB": 0, "highest_filled_orbital": {"eV": 1.53, "percent_on_the_guest": 60}, "lowest_empty_orbital": {"eV": 5.21, "percent_on_the_guest": 39}}, "-2": {"nearest_atoms_Å": {"Si": [2.34, 2.36, 2.7, 2.85], "N": [2.39, 2.73, 2.78, 2.87, 2.89, 2.92]}, "largest_move_of_a_host_atom_Å": 0.72, "the_cell's_moment_μB": 0, "highest_filled_orbital": {"eV": 2.6, "percent_on_the_guest": 34}, "lowest_empty_orbital": {"eV": 5.91, "percent_on_the_guest": 12}}, "-4": {"nearest_atoms_Å": {"Si": [2.35, 2.37, 2.39, 2.55, 2.84], "N": [2.77, 2.78, 2.82, 2.87, 2.87]}, "largest_move_of_a_host_atom_Å": 0.95, "the_cell's_moment_μB": 0, "highest_filled_orbital": {"eV": 3.43, "percent_on_the_guest": 18}, "lowest_empty_orbital": {"eV": 5.95, "percent_on_the_guest": 19}}}}, "DD-RSH-CAM": {"moments_and_shares": "Hirshfeld's and Voronoi's, in our DFT code", "by_charge": {"+3": {"nearest_atoms_Å": {"N": [2.11, 2.13, 2.14, 2.29, 2.31], "Si": [2.39]}, "largest_move_of_a_host_atom_Å": 0.21, "the_cell's_moment_μB": 1, "moment_on_the_guest_μB": 0.56, "highest_filled_orbital": {"eV": -0.24, "percent_on_the_guest": 0}, "lowest_empty_orbital": {"eV": 2.67, "percent_on_the_guest": 52}}, "+2": {"nearest_atoms_Å": {"N": [2.12, 2.13, 2.17, 2.32, 2.61], "Si": [2.41]}, "largest_move_of_a_host_atom_Å": 0.22, "the_cell's_moment_μB": 0, "highest_filled_orbital": {"eV": -0.11, "percent_on_the_guest": 30}, "lowest_empty_orbital": {"eV": 4.1, "percent_on_the_guest": 51}}, "+1": {"nearest_atoms_Å": {"N": [2.19, 2.34, 2.4, 2.63], "Si": [2.55]}, "largest_move_of_a_host_atom_Å": 0.12, "the_cell's_moment_μB": 1, "moment_on_the_guest_μB": 0.74, "highest_filled_orbital": {"eV": 0.57, "percent_on_the_guest": 42}, "lowest_empty_orbital": {"eV": 4.75, "percent_on_the_guest": 64}}, "0": {"nearest_atoms_Å": {"N": [2.16, 2.74, 2.75, 2.76]}, "largest_move_of_a_host_atom_Å": 0.11, "the_cell's_moment_μB": 0, "highest_filled_orbital": {"eV": 1.67, "percent_on_the_guest": 62}, "lowest_empty_orbital": {"eV": 6.5, "percent_on_the_guest": 37}}, "-2": {"nearest_atoms_Å": {"Si": [2.33, 2.35, 2.72, 2.85], "N": [2.39, 2.72, 2.76, 2.86, 2.88]}, "largest_move_of_a_host_atom_Å": 0.72, "the_cell's_moment_μB": 0, "highest_filled_orbital": {"eV": 2.95, "percent_on_the_guest": 33}, "lowest_empty_orbital": {"eV": 7.06, "percent_on_the_guest": 11}}, "-4": {"nearest_atoms_Å": {"Si": [2.35, 2.37, 2.38, 2.57, 2.86], "N": [2.76, 2.78, 2.81, 2.86, 2.88]}, "largest_move_of_a_host_atom_Å": 0.94, "the_cell's_moment_μB": 0, "highest_filled_orbital": {"eV": 3.73, "percent_on_the_guest": 17}, "lowest_empty_orbital": {"eV": 7.11, "percent_on_the_guest": 18}}}}}, "structure": {"host": {"relaxed_in": "r²SCAN", "relaxed_by": "our DFT code", "cell": {"a": 7.753, "c": 5.62}, "sites": [["Si", "6c", 0.082, 0.5124, 0], ["Si", "6c", 0.0863, 0.8328, 0.2922], ["N", "2a", 0, 0, 0.2929], ["N", "2b", "1/3", "2/3", 0.9444], ["N", "6c", 0.0034, 0.6852, 0.0387], ["N", "6c", 0.0456, 0.3902, 0.2727]], "starting_structure": "a calculated one from the Materials Project"}, "defect_in_r²SCAN": {"supercell_vectors_Å": [[3.876, -6.714, 5.62], [-7.753, 0.0, 5.62], [-3.876, -6.714, -5.62]], "the_16_nearest_atoms_from_the_guest_by_charge_Å": {"+2": [["N", 0.33, 0.53, 2.04], ["N", -0.65, -1.31, -1.59], ["N", -2.14, 0.47, -0.11], ["N", 1.68, -1.58, -0.11], ["Si", 0.08, -2.38, -0.31], ["N", -0.64, -2.21, 1.29], ["Si", 0.12, -1.23, 2.51], ["Si", -2.27, -0.54, -1.58], ["Si", -1.95, 2.24, -0.37], ["N", -0.82, 2.47, -1.65], ["N", 2.57, 0.65, -1.65], ["Si", -1.04, 1.62, 2.48], ["Si", 2.61, -1.08, -1.54], ["N", -1.34, 2.73, 1.19], ["N", 1.6, 2.92, -0.14], ["Si", 1.95, 1.22, 2.45]], "+1": [["N", -0.42, -0.06, 2.14], ["N", 1.72, -0.13, -1.57], ["N", 0.99, 2.19, -0.1], ["Si", 2.14, -1.29, -0.27], ["N", 0.85, -2.48, -0.11], ["N", 2.41, -0.53, 1.3], ["Si", -0.67, 2.76, -0.32], ["Si", 1.2, -0.75, 2.52], ["Si", 1.85, 1.63, -1.51], ["N", -1.48, 1.91, -1.6], ["N", -1.58, -1.94, -1.58], ["Si", -0.65, 1.67, 2.52], ["N", -3.1, 0.04, -0.1], ["N", -1.44, 2.51, 1.24], ["Si", -2.74, -1.66, -0.31], ["Si", -0.1, -2.87, -1.49]], "0": [["N", -0.01, 0.01, 2.15], ["Si", 2.46, -1.17, -0.34], ["N", 2.19, -0.05, -1.65], ["N", -1.16, -1.87, -1.65], ["Si", -2.27, -1.54, -0.34], ["N", -1.06, 1.95, -1.66], ["Si", -0.22, 2.74, -0.34], ["N", 1.28, -2.46, -0.18], ["N", 1.48, 2.35, -0.18], ["N", -2.78, 0.13, -0.17], ["Si", 1.59, -0.66, 2.46], ["Si", -1.4, -1.04, 2.46], ["Si", -0.23, 1.74, 2.46], ["N", 2.75, -0.4, 1.21], ["N", -1.75, -2.18, 1.21], ["N", -1.04, 2.61, 1.21]], "-1": [["N", 0.0, 0.0, 2.31], ["Si", 2.39, -1.13, -0.29], ["Si", -2.18, -1.5, -0.29], ["Si", -0.21, 2.64, -0.29], ["N", -2.79, 0.15, -0.14], ["N", 1.27, -2.49, -0.14], ["N", 1.52, 2.35, -0.14], ["N", -1.21, -2.0, -1.67], ["N", 2.34, -0.04, -1.67], ["N", -1.13, 2.05, -1.67], ["N", 2.75, -0.39, 1.27], ["N", -1.72, -2.18, 1.27], ["N", -1.04, 2.58, 1.27], ["Si", 1.6, -0.66, 2.53], ["Si", -1.38, -1.05, 2.53], ["Si", -0.22, 1.72, 2.53]], "-2": [["Si", -0.65, -2.24, -0.27], ["Si", 1.62, -1.1, -1.32], ["N", -0.47, 0.52, 2.32], ["Si", 2.08, 1.67, -0.29], ["N", 1.17, -2.44, -0.16], ["N", 2.07, 0.66, -1.71], ["Si", -0.69, -1.22, 2.5], ["N", 2.35, 0.98, 1.33], ["N", -1.67, -1.67, -1.65], ["N", -1.52, -2.15, 1.3], ["N", 0.81, 2.87, -0.06], ["Si", 1.13, 1.16, 2.56], ["N", -3.15, 0.36, -0.07], ["N", -1.62, 2.36, -1.52], ["Si", -0.7, -1.24, -3.03], ["N", -0.43, 0.46, -3.3]], "-4": [["Si", -2.14, -0.96, 0.24], ["Si", 2.28, -0.54, 0.39], ["Si", 0.36, -2.23, -0.75], ["Si", -1.38, -0.52, -2.11], ["N", 2.49, 0.6, -1.07], ["N", -1.42, -2.18, -1.0], ["N", -0.02, 0.53, -2.8], ["Si", 1.55, -0.09, -2.39], ["N", 1.63, -2.29, 0.5], ["N", -1.06, 2.54, -0.9], ["N", -0.05, 0.55, 2.92], ["N", -2.87, 0.72, 0.63], ["N", -1.79, -1.6, 1.94], ["N", 1.27, -1.8, -2.22], ["Si", -2.58, 1.63, -0.77], ["Si", -0.2, 2.19, -2.4]]}}}, "notes": {"on all the methods": ["Charges from +4 to −4 were calculated, in a supercell of 84 atoms whose images lie 9.6 Å apart. There, at one mean-value k-point, away from Γ, VASP relaxed 144 defect structures with PBEsol, and then, with r²SCAN, the best at each charge that the defect held. A relaxation stops, often at its first step in the second functional, once it is predicted to gain under 4 meV more in the first or 8 meV in the second (16 after its first step), and that gain is counted. One that runs out of steps may have up to 50 meV left. The size correction (after Kumagai and Oba) uses a static permittivity of 7.6 to 7.8 by axis. Of the structures in PBEsol, 80 began from random places, at charges of +3, +2, +1, 0, −1, −2, −3 and −4. Where PBEsol left other forms near the best there, the lowest few were relaxed in r²SCAN too. Last, 18 in PBEsol began from the best structure of a nearby charge. That stage found no clearly lower state that is counted. Since the first supercell's size can decide between close structures, three more of them, at charges of −2 and −4, were relaxed in r²SCAN in a larger one too. No clearly lower state came of that.", "Only its likeliest places and some random ones were calculated, so a lower one may have been missed.", "A guest that takes a host atom's site, and leaves that atom between the others, can count as this defect too, but the search often misses such forms. The values aren't compared with those of the two as separate defects, which may cost less.", "Only the nearest neighbours are listed, so longer bonds may be left out.", "Every value leaves out spin–orbit coupling, which in r²SCAN hardly changes the host's gap. It is strong in the 5d shell of Pt, so any level or spin that involves that shell is less sure.", "The host was relaxed with its symmetry kept. On a coarser k-mesh that both codes took, VASP's gap with the supercell's PAW files differs from our DFT code's in HSE06 by +0.006 eV (+0.1%), and in DD-RSH-CAM by +0.043 eV (+0.6%). The conduction-band bottom is set by our DFT code's gap, so depths below it from VASP's cells would change by as much against VASP's own.", "DD-RSH-CAM's share of exact exchange comes from the electronic permittivity in r²SCAN, and wasn't made self-consistent. Fitted to the screening in the random-phase approximation on r²SCAN's bands, its inverse range is 1.46 Å⁻¹.", "The search can still miss a lower structure. In 91 settled defects of a random sample, twelve further random starting structures at each charge that they held lowered the least energy at some Fermi level by over 0.1 eV in 11, in r²SCAN's first supercell. The median of those falls was 0.4 eV (17% of the gap), and the largest 1.9 eV. Counting unstable charges too, 27 of 424 states fell by over 0.1 eV. This record's values include no such further random structures.", "To scale any error here, 0.1 eV is 1.6% of this crystal's gap in HSE06. The tests and other runs of ours that the methods' notes cite mostly used earlier builds of the programs."], "on r²SCAN": ["Aligned by the mean electrostatic potential, HSE06's valence-band top lies 0.71 eV below r²SCAN's, and its conduction-band bottom 0.09 eV above r²SCAN's, whose gap is 5.33 eV with the supercell's settings. Unless it is said below, a deep level stays put while those edges move, so its depth changes by that edge's shift.", "With r²SCAN, VASP also relaxed the states that are stable or nearly so in a larger supercell, of 168 atoms whose images lie 13.4 Å apart, and corrected them likewise. That changed their energies by +0.06 eV at +3, +0.01 eV at +2, −0.01 eV at +1, +0.01 eV at 0, +0.05 eV at −1, +0.07 eV at −2, +0.14 eV at −3 and 0.00 eV at −4. The results include those changes, while the structures and the relaxation that follows a capture are the first cell's. Any other charge takes the change of the nearest one that was repeated. Counting from the valence-band top, the first cell alone gave (+2/+1) at 1.20 eV; (+1/0) at 2.22 eV; (0/−1) at 4.35 eV; (−1/−2) at 4.53 eV; (−2/−4) at 6.05 eV.", "The level (−2/−4) takes more than one electron at once (negative U), and there the charge −3 lies 0.28 eV higher.", "At a charge of +2, it has 4 N at 2.14 to 2.31 Å and 1 Si at 2.40 Å. At a charge of +1, with one unpaired electron and 74% of the atoms' spin on one Pt, it has 4 N at 2.18 to 2.63 Å and 1 Si at 2.51 Å. At a charge of 0, it has 1 N at 2.15 Å. At a charge of −1, with one unpaired electron and 61% of the atoms' spin on one Pt, it has 4 N at 2.31 to 2.81 Å and 3 Si at 2.66 Å. At a charge of −2, it has 4 Si at 2.35 to 2.86 Å and 3 N at 2.42 to 2.76 Å, and one N atom has moved 0.7 Å away from it.", "From its element at 0 K, whatever else that would form, it costs 0.36 eV less.", "At a charge of +1 the defect can capture an electron from the conduction-band bottom, which frees 3.90 eV. Of that relaxation, 0.23 eV is the correction for the cell's size, mostly for the ions' polarisation beyond it. The motion and its forces are only those within the cell. By the forces that set off that motion, the phonons' mean energy is 67 meV. That makes the band 0.61 eV wide at half its height in the cold, and 0.66 eV at 300 K. The two states' parabolas cross 2.0 eV up, which is the classical barrier to capture without light. Any error in HSE06's gap passes into these energies. Stiff modes rule the phonons' mean energy, and far softer ones the atoms' motion, so that Huang–Rhys factor can't be trusted. This isn't the light of a transition within Pt's own d or f shells, which wasn't calculated. The electron is taken from its band's edge, though by this method it first traps itself in this crystal, by 0.35 eV, which would lower the zero-phonon line by as much. In our tests of an earlier version of this method in GaN, emission peaks were 0.15 to 0.9 eV too low, or 4 to 26% of its gap.", "Where Pt has a partly filled d or f shell, its levels are less sure, since r²SCAN misplaces such a shell. That near the conduction-band bottom, and at so high a charge, (−2/−4) may not lie in the gap at all, given the error of the correction for the cell's size. The search stops at a charge of −4, though the defect may have room for more electrons. So a level may be missing, and the formation energy too high where the Fermi level is high.", "With the Fermi level at the valence-band top, the formation energy is 2.55 eV at a charge of +4. By these runs that charge is never stable, and in a larger cell the defect may not keep it.", "N₂ is taken as no richer than at 1000 K and 1 bar, and all else is at 0 K.", "The size correction reaches 3.0 eV in the first supercell, so the energy at a charge of +3, +2 and −4 is less sure. By this method, the last electron at a charge of −4 is bound hardly more deeply, if at all, than one that traps itself in the perfect crystal, which gains 0.35 eV with its self-interaction avoided. So it may belong or pass to the host, and that charge may not be stable. The charge −1 is stable by only 0.08 eV, which is within this method's error, so it may not be stable at all. Its structure at a charge of −4 isn't described here, and may differ by bonds that are broken or made. HSE06 often makes so wide a gap too narrow, by a few tenths of an eV or, in the widest, by over 2 eV, so levels may lie further from one edge or both than is given, and one just inside the true gap may be missed. The edges' error also passes into the formation energies of charged states, and of those with a shallow or localised carrier.", "The chemical potentials rest on energies at 0 K in r²SCAN, by our DFT code, of the elements, the host and any competing phases, each relaxed within its symmetry and searched for lower magnetic states in small cells. Those phases were picked from lists of known and predicted crystals by earlier calculations and learned potentials' estimates, so one may have been missed. Unmeasured cells that seem to be only the host with a little of the guest weren't counted."], "on HSE06": ["Our DFT code then relaxed the perfect cell and ten of the defect's structures in HSE06, on the same lattice. The perfect cell's atoms moved by up to 0.01 Å, which gained 0.01 eV, and the defect's structures were given the same moves beforehand. The valence-band top and the gap of 6.13 eV are HSE06's by our DFT code for the crystal's own cell, whose atoms were relaxed likewise, but on a k-mesh and with its symmetry kept. That hardly changed the gap.", "At each structure's end our DFT code searched for a lower electronic state, with the net spin free. The atoms were held in that search, so it can miss a state that is lower only once they have moved. For the states that count it found none more than 0.03 eV lower.", "At a charge of −3 the defect was also relaxed from the structure and spin that it has in DD-RSH-CAM, which gave the state that counts, whose gain on relaxing is from there.", "With r²SCAN, VASP also relaxed the states that are stable or nearly so in a larger supercell, of 168 atoms whose images lie 13.4 Å apart, and corrected them likewise. That changed their energies by +0.06 eV at +3, +0.01 eV at +2, −0.01 eV at +1, +0.01 eV at 0, +0.05 eV at −1, +0.07 eV at −2, +0.14 eV at −3 and 0.00 eV at −4. HSE06 wasn't run in that cell, and its energies at those charges are given the same changes. Any other charge takes the change of the nearest one that was repeated.", "As the Fermi level rises through the gap, the defect's charge goes from +2 to +1, then 0, then −2, then −4. (+2/+1) lies 1.12 eV above the valence-band top and 5.01 eV below the conduction-band bottom. (+1/0) lies 2.18 eV above the valence-band top and 3.95 eV below the conduction-band bottom. (0/−2) lies 4.46 eV above the valence-band top and 1.67 eV below the conduction-band bottom. It takes more than one electron at once, but there the charge −1 lies 0.07 eV higher, so near that a negative U isn't shown. (−2/−4) lies 5.92 eV above the valence-band top and 0.21 eV below the conduction-band bottom. It takes more than one electron at once (negative U), and there the charge −3 lies 0.25 eV higher.", "Counting from the valence-band top, the study from r²SCAN's energies, in the same gap, has (+2/+1) at 1.19 eV; (+1/0) at 2.23 eV; (0/−1) at 4.39 eV; (−1/−2) at 4.55 eV; (−2/−4) at 6.02 eV.", "At a charge of +2, it has 4 N at 2.12 to 2.30 Å and 1 Si at 2.40 Å. At a charge of +1, with one unpaired electron and 69% of the atoms' spin on one Pt, it has 4 N at 2.16 to 2.63 Å and 1 Si at 2.53 Å. At a charge of 0, it has 1 N at 2.14 Å. At a charge of −2, it has 4 Si at 2.34 to 2.85 Å and 3 N at 2.39 to 2.78 Å, and one N atom has moved 0.7 Å away from it. At a charge of −4, it has 5 Si at 2.35 to 2.84 Å and 4 N at 2.77 to 2.87 Å, and one N atom has moved 1.0 Å away from it.", "The defect's own relaxation in HSE06 gained 0.22 eV at +4, 0.04 eV at +3, 0.03 eV at +2, 0.01 eV at +1, 0.01 eV at 0, 0.01 eV at −1, 0.02 eV at −2, 0.02 eV at −3 and 0.02 eV at −4.", "At a charge of +1 the defect can capture an electron from the conduction-band bottom, which frees 3.95 eV. The atoms then move, by 5.7 amu^½ Å in mass-weighted distance, and give 1.01 eV to phonons, so the emission peaks at 2.94 eV. Of that relaxation, 0.23 eV is the correction for the cell's size, mostly for the ions' polarisation beyond it. The motion and its forces are only those within the cell. By the forces that set off that motion, the phonons' mean energy is 67 meV. That makes the band 0.61 eV wide at half its height in the cold, and 0.66 eV at 300 K. The two states' parabolas cross 2.1 eV up, which is the classical barrier to capture without light. Any error in HSE06's gap passes into these energies. Stiff modes rule the phonons' mean energy, and far softer ones the atoms' motion, so that Huang–Rhys factor can't be trusted. This isn't the light of a transition within Pt's own d or f shells, which wasn't calculated. This hybrid's light, as it's calculated here, wasn't checked against measurement.", "Where Pt has a partly filled d or f shell, its levels are less sure, since its starting structures and spins come from semilocal functionals, and a hybrid too can misplace such a shell. That near the conduction-band bottom, and at so high a charge, (−2/−4) may not lie in the gap at all, given the error of the correction for the cell's size. The search stops at a charge of −4, though the defect may have room for more electrons. So a level may be missing where the Fermi level is high.", "In the study in r²SCAN, the last electron at a charge of −4 is bound hardly more deeply, if at all, than one that traps itself in the perfect crystal, which gains 0.35 eV with its self-interaction avoided. So it may belong or pass to the host, and that charge may not be stable. HSE06 often makes so wide a gap too narrow, by a few tenths of an eV or, in the widest, by over 2 eV, so levels may lie further from one edge or both than is given, and one just inside the true gap may be missed."], "on DD-RSH-CAM": ["Our DFT code then relaxed the perfect cell and ten of the defect's structures in DD-RSH-CAM, on the same lattice. The perfect cell's atoms moved by up to 0.02 Å, which gained 0.04 eV, and the defect's structures were given the same moves beforehand. The valence-band top and the gap of 7.26 eV are DD-RSH-CAM's by our DFT code for the crystal's own cell, whose atoms were relaxed likewise, but on a k-mesh and with its symmetry kept. That widened the gap by 0.02 eV. DD-RSH-CAM's share of exact exchange falls from 100% at short range to 25% at long range, which is the inverse of the crystal's electronic permittivity, and is half way between at 0.3 Å.", "At each structure's end our DFT code searched for a lower electronic state, with the net spin free. The atoms were held in that search, so it can miss a state that is lower only once they have moved. For the states that count it found none more than 0.03 eV lower.", "At a charge of −3 the defect was also relaxed from the structure and spin that it has in HSE06, which gave no clearly lower state that it holds tightly.", "With r²SCAN, VASP also relaxed the states that are stable or nearly so in a larger supercell, of 168 atoms whose images lie 13.4 Å apart, and corrected them likewise. That changed their energies by +0.06 eV at +3, +0.01 eV at +2, −0.01 eV at +1, +0.01 eV at 0, +0.05 eV at −1, +0.07 eV at −2, +0.14 eV at −3 and 0.00 eV at −4. DD-RSH-CAM wasn't run in that cell, and its energies at those charges are given the same changes. Any other charge takes the change of the nearest one that was repeated.", "As the Fermi level rises through the gap, the defect's charge goes from +3 to +2, then +1, then 0, then −2, then −4. (+3/+2) lies 0.08 eV above the valence-band top and 7.18 eV below the conduction-band bottom. (+2/+1) lies 1.54 eV above the valence-band top and 5.72 eV below the conduction-band bottom. (+1/0) lies 2.93 eV above the valence-band top and 4.33 eV below the conduction-band bottom. (0/−2) lies 5.31 eV above the valence-band top and 1.95 eV below the conduction-band bottom. It takes more than one electron at once (negative U), and there the charge −1 lies 0.12 eV higher. (−2/−4) lies 6.74 eV above the valence-band top and 0.52 eV below the conduction-band bottom. It takes more than one electron at once (negative U), and there the charge −3 lies 0.21 eV higher.", "Counting from the valence-band top, the study from r²SCAN's energies, in HSE06's gap of 6.1 eV, has (+2/+1) at 1.19 eV; (+1/0) at 2.23 eV; (0/−1) at 4.39 eV; (−1/−2) at 4.55 eV; (−2/−4) at 6.02 eV. That puts (+2/+1) 4.95 eV, (+1/0) 3.90 eV, (0/−1) 1.74 eV, (−1/−2) 1.58 eV and (−2/−4) 0.11 eV below HSE06's conduction-band bottom.", "At a charge of +3, with one unpaired electron and 84% of the atoms' spin on one Pt and one N, it has 5 N at 2.11 to 2.31 Å and 1 Si at 2.39 Å. At a charge of +2, it has 4 N at 2.12 to 2.32 Å and 1 Si at 2.41 Å. At a charge of +1, with one unpaired electron and 73% of the atoms' spin on one Pt, it has 4 N at 2.19 to 2.63 Å and 1 Si at 2.55 Å. At a charge of 0, it has 1 N at 2.16 Å. At a charge of −2, it has 3 Si at 2.33 to 2.72 Å and 3 N at 2.39 to 2.76 Å, and one N atom has moved 0.7 Å away from it.", "The defect's own relaxation in DD-RSH-CAM gained 0.34 eV at +4, 0.07 eV at +3, 0.05 eV at +2, 0.03 eV at +1, 0.03 eV at 0, 0.03 eV at −1, 0.03 eV at −2, 0.19 eV at −3 and 0.03 eV at −4.", "At a charge of +1 the defect can capture an electron from the conduction-band bottom, which frees 4.33 eV. Of that relaxation, 0.24 eV is the correction for the cell's size, mostly for the ions' polarisation beyond it. The motion and its forces are only those within the cell. By the forces that set off that motion, the phonons' mean energy is 70 meV. That makes the band 0.63 eV wide at half its height in the cold, and 0.67 eV at 300 K. The two states' parabolas cross 2.7 eV up, which is the classical barrier to capture without light. Any error in DD-RSH-CAM's gap passes into these energies. Stiff modes rule the phonons' mean energy, and far softer ones the atoms' motion, so that Huang–Rhys factor can't be trusted. This isn't the light of a transition within Pt's own d or f shells, which wasn't calculated. This hybrid's light, as it's calculated here, wasn't checked against measurement.", "Where Pt has a partly filled d or f shell, its levels are less sure, since its starting structures and spins come from semilocal functionals, and a hybrid too can misplace such a shell. That near the valence-band top, and at so high a charge, (+3/+2) may not lie in the gap at all, given the error of the correction for the cell's size. The search stops at a charge of −4, though the defect may have room for more electrons. So a level may be missing where the Fermi level is high.", "In the study in r²SCAN, the last hole at a charge of +3 is bound hardly more deeply, if at all, than one that traps itself in the perfect crystal, which gains perhaps 0.29 eV with its self-interaction avoided. So it may belong or pass to the host, and that charge may not be stable. In the study in r²SCAN, the last electron at a charge of −4 is bound hardly more deeply, if at all, than one that traps itself in the perfect crystal, which gains 0.35 eV with its self-interaction avoided. So it may belong or pass to the host, and that charge may not be stable."]}, "run_times": ["HSE06 single point, with a search for lower states, in our DFT code, 2 runs (84 to 85 atoms): 111 to 182 s each on 8 vCPUs (AMD EPYC, Intel Xeon).", "HSE06 relaxation, with a search for lower states, in our DFT code, 11 runs (84 to 85 atoms): 106 to 953 s each on 8 vCPUs (AMD EPYC, Intel Xeon).", "HSE06 band edges of the host in our DFT code (28 atoms): 16 s on 16 vCPUs (AMD EPYC).", "HSE06 relaxation of the host's own cell in our DFT code (28 atoms): 45 s on 8 vCPUs (AMD EPYC).", "HSE06 band edges of the host in our DFT code (28 atoms): 135 s on 8 vCPUs (Intel Xeon).", "DD-RSH-CAM single point, with a search for lower states, in our DFT code, 2 runs (84 to 85 atoms): 194 to 237 s each on 8 vCPUs (AMD EPYC, Intel Xeon).", "DD-RSH-CAM relaxation, with a search for lower states, in our DFT code, 11 runs (84 to 85 atoms): 117 to 2,608 s each on 8 vCPUs (AMD EPYC, Intel Xeon).", "DD-RSH-CAM band edges of the host in our DFT code (28 atoms): 34 s on 16 vCPUs (AMD EPYC).", "DD-RSH-CAM relaxation of the host's own cell in our DFT code (28 atoms): 90 s on 8 vCPUs (AMD EPYC).", "DD-RSH-CAM band edges of the host in our DFT code (28 atoms): 92 s on 8 vCPUs (AMD EPYC).", "HSE06 single point of a reference in our DFT code (1 atoms): 16 s on 8 vCPUs (AMD EPYC).", "r²SCAN single point, with a search for lower states, in our DFT code, 7 runs (84 to 85 atoms): 27 to 96 s each on 8 vCPUs (AMD EPYC, Intel Xeon).", "r²SCAN single point of a reference in our DFT code (1 atoms): 3 s on 8 vCPUs (AMD EPYC).", "G₀W₀ of the host in our DFT code (28 atoms): 13 s on 16 vCPUs (AMD EPYC).", "G₀W₀ of a doped supercell in our DFT code, 4 runs (85 atoms): 57 to 127 s each on 16 vCPUs (Intel Xeon)."]}